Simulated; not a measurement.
{"formula": "ReO2Cl3", "space_group": "Pnnm", "property": "lattice thermal conductivity", "of": {"temperature_K": 600}, "method": {"name": "the phonons' Boltzmann equation with three-phonon, four-phonon and isotope scattering, and wave-like tunnelling between branches, on forces from r²SCAN+rVV10", "program": "The DFT code, phono3py 4.13 and FourPhonon 1.3, with our own scripts for the force constants", "known_error": "In our tests near 300 K, some in PBEsol, crystals that were too anharmonic for this method or had imaginary modes came out at 0.3 to 4 times the measured value."}, "notes": ["The crystal is taken as perfectly ordered, and any mixing of its elements on one kind of site, as in a solid solution, would usually lower the conductivity, and greatly if their masses differ widely.", "An element's sites are numbered in the order in which the structure lists them.", "Wavevectors q are in the reciprocal axes of the conventional cell.", "The values leave out spin–orbit coupling.", "The remaining notes are on the crystal's structure and ground state.", "In a crystal of molecules, the gap in r²SCAN+rVV10 was typically 35 to 45% narrower than by G₀W₀ in our tests."], "caution": "Some of these results are doubtful; see the notes after them.", "values": {"conductivity_W_per_m_K": null}, "structure": {"cell": {"a": 8.002, "b": 8.091, "c": 7.603}, "sites": [["Re", "4g", 0.0726, 0.2428, 0], ["O", "8h", 0.1071, 0.3645, 0.1756], ["Cl", "4e", 0, 0, 0.2131], ["Cl", "4g", 0.2094, 0.7234, 0], ["Cl", "4g", 0.3288, 0.1231, 0]], "relaxed_in": "r²SCAN+rVV10", "starting_structure": "a calculated one from the Materials Project"}, "ground_state": {"method": "r²SCAN+rVV10", "program": "dft", "energy_above_hull_meV_per_atom": 2, "magnetic_order": "none"}, "notes_on_the_results": {"notes": ["The conductivity isn't settled, since the calculation gives its phonons a mean width of 20.2% of their frequencies, counting none as over 100%, which is too wide for the method, whose limit is 8%. That width may be the method's error, since the crystal has stiff bonds, with phonons up to 1034 cm⁻¹, and where such bonds swing, as in a molecular ion, this method can overstate four-phonon scattering. Without four-phonon scattering, whose calculated rates are unsure once they are so high, the mean width would be 6.5%. The fitted force constants give no imaginary phonon.", "Much of the heat would pass by tunnelling between modes, which this method overestimates in a crystal of weakly bound layers, chains or molecules. The solution itself came to 0.59 W/(m K), as a mean over directions. That and the figures below may be far off, and count as no values. In our tests, crystals that were too anharmonic mostly came out at 0.4 to 0.9 times their measured conductivities, but CuI at 4 times. The force constants were fitted to the forces in 58 randomly displaced supercells, with Born charges found by perturbation theory with r²SCAN.", "By direction, the solution came to 0.35 W/(m K) along a, 0.70 along b and 0.73 along c. The lowest isn't settled, since much of it is tunnelling between modes, which this method overestimates across weakly bound layers or chains. The middle principal value, 0.70, may be too high, since 68% of it is tunnelling between modes, which this method overestimates across weakly bound chains or molecules.", "The heat capacity is 1.89 MJ/(m³ K). In displacements as large as classical thermal motion's, the cubic forces are 20% of the harmonic ones. The strongest bonds set that figure, which says little of a loosely held atom. Over all the modes, most of which carry little heat, the phonons' widths are on average 20.2% of their frequencies, and would be 6.5% without four-phonon scattering. Four-phonon collisions make 31% of the scattering of those that carry the heat.", "Half of the heat is carried by phonons below 24 cm⁻¹, and nine tenths below 57, in a spectrum that reaches 1034 and whose widest gap runs from 407 to 986. Half is carried by free paths of over 2.6 nm, in modes that hold 1.0% of the heat capacity. Half is carried by phonons that are faster than 1.4 km/s, and half by those that live longer than 2.0 ps. These medians follow whichever modes still carry the heat, so more scattering can raise them.", "By frequency, in steps of 20 cm⁻¹ from zero, the shares of the heat are 33, 50, 8, 1, 1, 2, 0, 0 and 0%, with 5% above 180. By branch, counted from the lowest at each wavevector, the first 6 carry 23, 26, 25, 7, 4 and 1%, and the other 66 together 14%.", "These are the 8 modes with the largest shares of the heat on this mesh of 343 wavevectors, each with its number of equivalent wavevectors, its frequency, speed and lifetime, and their joint share: branch 3 at q = (0, 1/7, 0), ×2, 20 cm⁻¹, 3.2 km/s, 5.8 ps, 3.5%; branch 3 at q = (1/7, 1/7, 0), ×4, 22 cm⁻¹, 2.8 km/s, 4.1 ps, 3.4%; branch 3 at q = (0, 1/7, 1/7), ×4, 21 cm⁻¹, 2.9 km/s, 3.6 ps, 3.2%; branch 3 at q = (1/7, 1/7, 1/7), ×8, 24 cm⁻¹, 2.2 km/s, 2.0 ps, 1.9%; branch 1 at q = (1/7, 1/7, 1/7), ×8, 10 cm⁻¹, 1.3 km/s, 5.6 ps, 1.9%; branch 2 at q = (1/7, 0, 0), ×2, 9 cm⁻¹, 1.4 km/s, 15 ps, 1.8%; branch 3 at q = (0, 0, 1/7), ×2, 13 cm⁻¹, 2.0 km/s, 6.3 ps, 1.7%; branch 2 at q = (0, 1/7, 1/7), ×4, 14 cm⁻¹, 1.7 km/s, 5.4 ps, 1.6%. The modes nearest Γ also stand for the longer waves that the mesh misses, so their shares, and those of the lowest frequencies, depend on the mesh. The four-phonon rates are sampled at random, so the lifetime and share of a mode that is scattered mostly that way can be far off.", "It would be 17% higher without four-phonon scattering, the same with one isotope of each element, and the same by relaxation times, which treat every collision as resisting the flow. Tunnelling between modes gives 75% of it, or 0.44 W/(m K), which is left out of the shares of the heat above. Our own correction for the longest sound waves, which phono3py's mesh samples poorly, gives 3% of the conductivity. In grains of 100 nm, whose walls scatter every phonon, it is 0.58 W/(m K), or 98% as much. That includes 0.44 W/(m K) of tunnelling, which was calculated again with the walls' scattering added to the modes' widths. Of the heat in those grains, tunnelling aside, half is carried below 24 cm⁻¹ and nine tenths below 60, and the lowest three branches carry 73%. Tunnelling isn't calculated again for the mean values without four-phonon scattering and with one isotope of each element, but is held at 0.44 W/(m K).", "By the fitted force constants, the lowest optical mode at Γ is 32 cm⁻¹, moving the atoms mostly along c, with 54% of its kinetic energy on Re, 34% on Cl (28% on Cl2) and 12% on O; and the lowest mode of the waves that double the cell, at q = (1/2, 0, 1/2), is 18 cm⁻¹, with 58% of its kinetic energy on Re, 31% on Cl (11% on Cl2 and 10% on Cl1) and 11% on O. Under 40 cm⁻¹ the fit can be off by tens of cm⁻¹, and can hide a weak instability. A mode can be low because its atoms are heavy, so these shares needn't show which atom is held most loosely.", "At 600 K its phonons are strongly damped. Heat then also shifts their frequencies, which is left out, and can change the value by a third or more. The widths and the four-phonon share may be too high, and the conductivity too low, since the crystal has stiff bonds, with phonons up to 1034 cm⁻¹, and where such bonds swing, as in a molecular ion, this method can overstate four-phonon scattering.", "A separate calculation of its harmonic spectrum, by frozen waves, found no imaginary mode at its own wavevectors."]}, "run_times": {"this_property": ["Drawing of randomly displaced supercells: 1 s on 4 vCPUs (AMD EPYC).", "r²SCAN+rVV10 single point, 62 runs: from 7 s (72 atoms, 4 k-points) to 76 s (120 atoms, 4 k-points) on 16 vCPUs, summing to 25 min.", "r²SCAN DFPT permittivity and Born charges with their ground state (24 atoms, 36 k-points, further k-points of its own for the field's response): 26 s on 16 vCPUs (Intel Xeon).", "phono3py and FourPhonon, phonon Boltzmann transport with three-phonon scattering and randomly sampled four-phonon processes, after a fit of force constants to given forces (24 atoms, 343 three-phonon q-points): 4.2 min on 16 vCPUs (AMD EPYC).", "Together these used 7.8 vCPU-hours."]}}